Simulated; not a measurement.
{"formula": "MgGa2GeN4", "space_group": "I-42m", "property": "band gap", "method": {"name": "HSE06, without phonons or spin–orbit coupling, but for the values that name the coupling", "program": "dft", "known_error": "In our tests on 150 semiconductors to which it gave 1 to 4 eV, HSE06 missed the measured gap by 0.3 eV on average, and was up to about 1 eV too narrow in ionic ones."}, "structure": {"cell": {"a": 4.574, "c": 8.814}, "sites": [["Mg", "2a", 0, 0, 0], ["Ga", "4d", 0, 0.5, 0.25], ["Ge", "2b", 0, 0, 0.5], ["N", "8i", 0.2319, 0.2319, 0.3742]], "relaxed_in": "r²SCAN", "starting_structure": "a calculated one from the Alexandria database"}, "values": {"band_gap_eV": 3.43, "gap_type": "direct", "valence_top_at": "Γ", "conduction_bottom_at": "Γ", "least_direct_gap_eV": 3.43, "band_gap_with_spin_orbit_eV": 3.43}, "ground_state": {"method": "r²SCAN", "program": "dft", "energy_above_hull_meV_per_atom": 24, "band_gap_eV": 2.62, "magnetic_order": "none"}, "notes_on_the_results": {"notes": ["Spin–orbit coupling doesn't change the gap in r²SCAN on this structure, and so is taken not to change HSE06's."]}, "run_times": {"this_property": ["HSE06 single point with band energies (8 atoms, 5×5×5 k-mesh, bands at 1 k-point): 17 s on 16 vCPUs (AMD EPYC).", "r²SCAN+SOC single point with band energies (8 atoms, 5×5×5 k-mesh, with a search for the band edges): 15 s on 16 vCPUs (AMD EPYC).", "Together these used 8.5 vCPU-minutes.", "Of these, the runs added for a study of the band edges with spin–orbit coupling used 4.0 vCPU-minutes."]}}